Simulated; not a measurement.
{"formula": "Sc6PdIn3", "space_group": "P2_1/m", "property": "Bader charges", "method": {"name": "r²SCAN, with Bader's analysis of the density", "program": "our DFT code", "known_error": "In our tests on over 100 crystals, our DFT code's and VASP's mean charges of an element differed by 0.01 e in the median, and by about 0.3 e at most, in perchlorates, where our DFT code's match a calculation with all the electrons."}, "notes": ["Sites are numbered by element in the order of the structure's list, and are given only where an element's atoms differ by 0.05 e or more.", "A Bader charge is not an oxidation state: in a salt it's usually smaller, and in an alloy it also counts how the atoms share the space.", "Our own script averages the atoms' charges, and gives any maximum of the density on a bond between two like atoms of a non-metal or metalloid to those atoms.", "Electrons between the atoms, as in an electride, count as an atom's unless the density has a maximum there.", "The remaining notes are on the crystal's structure and ground state.", "r²SCAN can give a metal moments that are too large, or that the real one lacks, and can choose the wrong order."], "caution": "The crystal's structure or ground state is in some doubt; see the notes after the results.", "values": {"mean_charges_e": {"Sc": 1.3, "Pd": -2.65, "In": -1.71}, "charges_of_unlike_sites_e": {"Sc1": 1.28, "Sc2": 1.42, "Sc3": 1.09, "Sc4": 1.28, "Sc5": 1.39, "Sc6": 1.31, "In1": -1.37, "In2": -2.21, "In3": -1.54}, "mean_basin_volumes_Å3": {"Sc": 13.8, "Pd": 34.1, "In": 34.5}}, "structure": {"cell": {"a": 8.53, "b": 4.944, "c": 10.932, "beta": 106.72}, "sites": [["Sc", "2e", 0.0403, 0.25, 0.4172], ["Sc", "2e", 0.2943, 0.25, 0.0074], ["Sc", "2e", 0.3609, 0.25, 0.3245], ["Sc", "2e", 0.4047, 0.25, 0.6183], ["Sc", "2e", 0.6542, 0.25, 0.1934], ["Sc", "2e", 0.8182, 0.25, 0.8324], ["Pd", "2e", 0.5188, 0.25, 0.8653], ["In", "2e", 0.1224, 0.25, 0.7222], ["In", "2e", 0.7251, 0.25, 0.5304], ["In", "2e", 0.9778, 0.25, 0.1178]], "relaxed_in": "r²SCAN", "starting_structure": "a calculated one from the Alexandria database"}, "ground_state": {"method": "r²SCAN", "program": "our DFT code", "energy_above_hull_meV_per_atom": 81, "magnetic_order": "antiferromagnetic", "kind_of_order_is_decided_in_this_method": false}, "notes_on_the_results": {"notes": ["The remaining notes are on the crystal's structure and ground state.", "The magnetic order is undecided, since the lowest states are too close to rank with confidence."]}, "run_times": {"this_property": ["Our DFT code, r²SCAN single point with Bader charges (40 atoms, 100 k-points, spin-polarised): 4.0 min on 16 vCPUs (Intel Xeon)."]}}